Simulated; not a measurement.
{"formula": "ScCoAsH", "space_group": "P4/nmm", "property": "magnetic ground state among collinear orders", "method": {"name": "r²SCAN", "program": "dft", "known_error": "On metals of V to Ni other than oxides and halides in our tests, it told rightly whether a magnet has a net moment or is an antiferromagnet in 82 of 96, made strong magnets' net moments 14% too large on average, and gave moments to 13 of 22 that have no magnetic order. Its competing phases and elements may have used any of our builds. Put on one zero, their energies agreed within 0.13 meV per atom in nine of ten, but about one magnetic run in fifty ended in another state."}, "notes": ["The moments are spins alone, and a site's is that within a sphere whose radius is about 0.4 of its atom's shortest bond.", "The polarisation is averaged over about 0.1 eV.", "Moments that are too large can reverse the polarisation's sign, as they do in iron.", "In our tests r²SCAN made most magnetic metals' net moments too large, a few by over half. A weak moment can be several times too large, and even a large one may not be real.", "r²SCAN puts the magnetic metals Cr, Fe and Co too low in energy beside many of their compounds, so this crystal's energy above the hull may be too high."], "caution": "Some of these results are doubtful; see the notes after them.", "values": {"magnetic_order": "ferromagnetic", "kind_of_order_is_decided_in_this_method": false, "net_moment_μB_per_formula_unit": 0.7, "magnetisation_T": 0.17, "site_moments_μB": {"Co": 0.7}, "spin_polarisation_at_fermi_level_percent": 31, "list_of_orders": [{"order": "parallel spins", "energy_meV_per_magnetic_atom": 0}, {"order": "spins opposed in 1/4 of the Co–Co pairs at 2.66 Å and none at 6.85 Å", "energy_meV_per_magnetic_atom": 1.3}, {"order": "spins opposed in half of the Co–Co pairs at 2.66 Å and none at 6.85 Å", "energy_meV_per_magnetic_atom": 6.0}, {"order": "spins opposed in 1/4 of the Co–Co pairs at 2.66 Å and all at 6.85 Å", "energy_meV_per_magnetic_atom": 9.7}]}, "structure": {"origin_choice": 2, "cell": {"a": 3.762, "c": 6.862}, "sites": [["Sc", "2c", 0.25, 0.25, 0.3436], ["Co", "2a", 0.75, 0.25, 0], ["As", "2c", 0.25, 0.25, 0.8081], ["H", "2b", 0.75, 0.25, 0.5]], "relaxed_in": "r²SCAN", "starting_structure": "a calculated one, made by putting other elements into a structure from the Materials Project or the Crystallography Open Database and relaxing it with the learned potential PET-OMat"}, "ground_state": {"method": "r²SCAN", "program": "dft", "energy_above_hull_meV_per_atom": 84}, "notes_on_the_results": {"notes": ["By their coarse meshes of k-points, the list's energies can be several meV off.", "The magnetic order is undecided, since the lowest states are too close to rank with confidence. One of them has opposed spins and no net moment, and the values are for another.", "No state is clearly lower than this one, of those found from 11 collinear starts. The list's distances and energies, per Co, are from rougher runs with fewer k-points, on the structure relaxed from parallel spins. With the two compared states relaxed and with the full k-points, the best other state lies 0.1 meV per Co lower. That is so slight that parallel spins are shown by convention. The list leaves out further states, from +11.9 up."]}}